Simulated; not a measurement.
{"material": "amorphous SiO₂ on InP", "family": "amorphous insulators on silicon, germanium and other cubic channels", "design": {"channel": "InP", "host": "Si", "guest": null, "share": 0.4, "nitrogen": 0}, "what": "one periodic stack of amorphous SiO₂ and InP(001), with two interfaces", "formula": "In48O118P40Si53", "method": "A stack is periodic, with two abrupt interfaces on InP(001), and has no native oxide, interlayer, hydrogen or fixed charge. Both of the channel's faces end in In. The insulator has just enough extra anions to take the electrons of the faces' cut bonds. The insulator was melted and quenched between the faces by the learned potential PET-MAD, with every mass set to 25 u, under restraints that keep the channel whole, its back bonds free of anions, the anions apart and the film unpolarised. Then r²SCAN relaxed it for up to about eight steps at one k-point, with the channel's inner planes held, and lined up the two sides by the potentials at their atoms. The insulator's edges are medians over 6 cells of the glass alone, which PET-MAD quenched and r²SCAN relaxed. They are from PBE0 with 1/ε∞ of exact exchange, in one snapshot of PET-MAD's zero-point and 300 K vibrations. The channel's edges are HSE06's at r²SCAN's lattice, with the valence edge raised as spin–orbit coupling raises r²SCAN's. The code is our DFT code, but for the channel's lattice and spin–orbit shift and the glass's ε∞, which are VASP's.", "check_against_measurements": {"summary": "This method failed its check, against internal photoemission from one group on 12 channels and photoemission from seven groups on silicon. Between channels, a change in the insulator's conduction edge over the channel's valence edge was 0.68 eV off (root mean square), where 0.5 was allowed and predicting no change gives 0.70. A change of insulator was 0.69 eV off for electrons, against 0.64, and 0.87 for holes, against 0.92. Without silica, both were about twice as far off as predicting no change. Against internal photoemission, the conduction edges of insulators other than silica lay 0.5 eV too low on silicon, on average, and 0.5 eV too high on germanium. Barriers for holes were 0.7 eV too high on average, and Al₂O₃'s and HfO₂'s on silicon 0.9 to 2.3 eV too high. Nine of the alloy channels weren't compared, SiGe among them. The channel's gap, which the barrier for electrons subtracts, is unchecked, as are the density, the permittivity and the bonds.", "properties": {}}, "caveats": ["The potential feels no long-range field, and it sets where the ions near the interface end up, and so the interface's dipole. Melting eight pairs again in r²SCAN moved their mean barriers by up to 0.7 eV, and the standard errors leave that out.", "A stack has a gap if r²SCAN gives it over 0.3 eV at its one k-point. The others are averaged in, and the mean is unsound if they are the majority.", "By our own rule, a cell is partly crystallised if its cations' strongest Bragg peak is over half a perfect crystal's. Glassy ones have 0.15 to 0.4 of it, and some lie between.", "The hybrid's gaps of these glasses can miss those of real films by about 2 eV either way. Silica's is 9.9 eV against a measured 8.9 (Afanas'ev and Stesmans, 2000)."], "this_stack": {"electron_barrier_ev": 4.405, "hole_barrier_ev": 4.096, "r2scan_gap_at_one_k_point_ev": 1.559}, "mean_of_all_stacks": {"electron_barrier_ev": 4.368, "hole_barrier_ev": 4.132, "percent_with_a_gap": 70.0}, "partly_crystallised": false, "strongest_bragg_peak_of_the_cations": 0.208, "mean_atom_of_the_channel_faces": {"bonds_to_insulator_anions": 2.5, "bonds_to_insulator_cations": 0.25, "bonds_along_the_face": 0.0, "share_with_under_four_bonds": 0.0}, "largest_force_left_ev_angstrom": 0.121, "quench_ps": 13.8, "structure_from_learned_potential": {"lattice_angstrom": [[11.81, 0.0, 0.0], [0.0, 11.81, 0.0], [0.0, 0.0, 33.525]], "sites_fractional": [["In", 0.9828, 0.0234, 0.4405], ["In", 0.264, 0.2344, 0.4396], ["In", 0.9639, 0.4644, 0.4418], ["In", 0.275, 0.7592, 0.4462], ["In", 0.5343, 0.9934, 0.4347], ["In", 0.7329, 0.2559, 0.4324], ["In", 0.4847, 0.5489, 0.446], ["In", 0.7645, 0.7625, 0.4558], ["P", 0.1256, 0.3641, 0.3996], ["P", 0.3833, 0.1088, 0.3953], ["P", 0.1277, 0.8828, 0.4019], ["P", 0.3661, 0.6364, 0.3917], ["P", 0.6039, 0.3979, 0.3993], ["P", 0.8672, 0.1365, 0.3918], ["P", 0.6478, 0.8611, 0.391], ["P", 0.8653, 0.6221, 0.403], ["In", 0.0051, 0.2531, 0.3507], ["In", 0.2474, 0.9943, 0.3526], ["In", 0.002, 0.7497, 0.3573], ["In", 0.2437, 0.4957, 0.353], ["In", 0.4976, 0.2521, 0.3537], ["In", 0.7503, 0.9997, 0.3491], ["In", 0.5043, 0.7543, 0.3505], ["In", 0.7462, 0.5036, 0.354], ["P", 0.125, 0.125, 0.3082], ["P", 0.375, 0.375, 0.3082], ["P", 0.125, 0.625, 0.3082], ["P", 0.375, 0.875, 0.3082], ["P", 0.625, 0.125, 0.3082], ["P", 0.875, 0.375, 0.3082], ["P", 0.625, 0.625, 0.3082], ["P", 0.875, 0.875, 0.3082], ["In", 0.0, 0.0, 0.2642], ["In", 0.25, 0.25, 0.2642], ["In", 0.0, 0.5, 0.2642], ["In", 0.25, 0.75, 0.2642], ["In", 0.5, 0.0, 0.2642], ["In", 0.75, 0.25, 0.2642], ["In", 0.5, 0.5, 0.2642], ["In", 0.75, 0.75, 0.2642], ["P", 0.125, 0.375, 0.2202], ["P", 0.375, 0.125, 0.2202], ["P", 0.125, 0.875, 0.2202], ["P", 0.375, 0.625, 0.2202], ["P", 0.625, 0.375, 0.2202], ["P", 0.875, 0.125, 0.2202], ["P", 0.625, 0.875, 0.2202], ["P", 0.875, 0.625, 0.2202], ["In", 0.0, 0.25, 0.1761], ["In", 0.25, 0.0, 0.1761], ["In", 0.0, 0.75, 0.1761], ["In", 0.25, 0.5, 0.1761], ["In", 0.5, 0.25, 0.1761], ["In", 0.75, 0.0, 0.1761], ["In", 0.5, 0.75, 0.1761], ["In", 0.75, 0.5, 0.1761], ["P", 0.125, 0.125, 0.1321], ["P", 0.375, 0.375, 0.1321], ["P", 0.125, 0.625, 0.1321], ["P", 0.375, 0.875, 0.1321], ["P", 0.625, 0.125, 0.1321], ["P", 0.875, 0.375, 0.1321], ["P", 0.625, 0.625, 0.1321], ["P", 0.875, 0.875, 0.1321], ["In", 0.0013, 0.0012, 0.0886], ["In", 0.2585, 0.2437, 0.0889], ["In", 0.9996, 0.5001, 0.0873], ["In", 0.2495, 0.747, 0.0888], ["In", 0.5037, 0.9985, 0.0909], ["In", 0.7458, 0.2559, 0.0873], ["In", 0.5024, 0.4941, 0.0865], ["In", 0.7629, 0.7355, 0.0912], ["P", 0.1279, 0.3692, 0.0476], ["P", 0.3957, 0.1285, 0.0464], ["P", 0.1288, 0.8754, 0.0433], ["P", 0.3597, 0.6075, 0.0461], ["P", 0.6239, 0.3698, 0.0357], ["P", 0.8827, 0.1381, 0.0478], ["P", 0.6363, 0.8664, 0.0547], ["P", 0.8721, 0.6195, 0.0395], ["In", 0.0436, 0.2287, 0.9984], ["In", 0.2775, 0.9919, 0.0064], ["In", 0.9782, 0.7708, 0.0016], ["In", 0.2489, 0.4542, 0.9936], ["In", 0.5122, 0.23, 0.9887], ["In", 0.7546, 0.001, 0.0144], ["In", 0.4964, 0.7444, 0.0201], ["In", 0.739, 0.5058, 0.9907], ["O", 0.2914, 0.571, 0.9547], ["O", 0.7612, 0.5841, 0.6929], ["Si", 0.4467, 0.9469, 0.618], ["O", 0.2016, 0.2443, 0.7571], ["Si", 0.3526, 0.3638, 0.5758], ["Si", 0.808, 0.0846, 0.5275], ["O", 0.8893, 0.4451, 0.6298], ["Si", 0.9924, 0.155, 0.5782], ["O", 0.0151, 0.8671, 0.7013], ["Si", 0.8436, 0.3571, 0.5957], ["O", 0.5742, 0.967, 0.6021], ["O", 0.0581, 0.3283, 0.658], ["Si", 0.5351, 0.8035, 0.4914], ["O", 0.2056, 0.1308, 0.9765], ["O", 0.6609, 0.0974, 0.8771], ["Si", 0.5233, 0.433, 0.7487], ["O", 0.3289, 0.2339, 0.5659], ["Si", 0.3004, 0.1301, 0.8674], ["O", 0.7633, 0.2679, 0.6203], ["O", 0.167, 0.5062, 0.7529], ["O", 0.8765, 0.1171, 0.8456], ["O", 0.5398, 0.2218, 0.9288], ["O", 0.0389, 0.1279, 0.6224], ["Si", 0.7669, 0.0039, 0.7535], ["O", 0.414, 0.8141, 0.6146], ["O", 0.4448, 0.3912, 0.661], ["O", 0.766, 0.2144, 0.5294], ["O", 0.6976, 0.4473, 0.8828], ["O", 0.8245, 0.9929, 0.7093], ["Si", 0.1143, 0.8134, 0.9262], ["O", 0.7812, 0.6954, 0.5125], ["O", 0.6058, 0.636, 0.9813], ["Si", 0.5359, 0.1206, 0.8969], ["O", 0.121, 0.8162, 0.8784], ["Si", 0.0314, 0.5325, 0.7495], ["O", 0.1706, 0.7079, 0.6874], ["O", 0.2723, 0.3864, 0.6143], ["Si", 0.3726, 0.1133, 0.5504], ["O", 0.7175, 0.6241, 0.8294], ["O", 0.4739, 0.5962, 0.6275], ["O", 0.0526, 0.969, 0.8326], ["O", 0.5979, 0.1574, 0.4593], ["Si", 0.2913, 0.5307, 0.7717], ["O", 0.6591, 0.1848, 0.685], ["O", 0.0134, 0.6671, 0.7415], ["O", 0.0342, 0.7215, 0.9472], ["O", 0.2618, 0.8653, 0.8184], ["Si", 0.2471, 0.2419, 0.9507], ["O", 0.8728, 0.8718, 0.6416], ["Si", 0.3882, 0.6833, 0.6055], ["O", 0.4188, 0.8516, 0.4692], ["Si", 0.088, 0.7648, 0.72], ["O", 0.7764, 0.4139, 0.5574], ["O", 0.5771, 0.486, 0.7091], ["O", 0.5979, 0.7387, 0.7147], ["O", 0.9079, 0.4111, 0.8653], ["O", 0.085, 0.3292, 0.8224], ["O", 0.6761, 0.6587, 0.9087], ["O", 0.0935, 0.1369, 0.5462], ["Si", 0.8793, 0.6937, 0.545], ["O", 0.387, 0.4515, 0.7508], ["O", 0.5768, 0.51, 0.7834], ["Si", 0.1913, 0.6042, 0.6573], ["O", 0.8561, 0.6828, 0.5928], ["O", 0.9281, 0.854, 0.462], ["O", 0.8731, 0.0675, 0.4865], ["O", 0.1006, 0.9437, 0.5022], ["Si", 0.3153, 0.5765, 0.5299], ["O", 0.6465, 0.4642, 0.6373], ["O", 0.4285, 0.8993, 0.9876], ["O", 0.2466, 0.7894, 0.9402], ["O", 0.2378, 0.1729, 0.8276], ["O", 0.3509, 0.3096, 0.9738], ["O", 0.1016, 0.1394, 0.6971], ["Si", 0.8843, 0.8829, 0.6897], ["Si", 0.4186, 0.006, 0.7118], ["O", 0.6364, 0.8846, 0.4737], ["O", 0.1864, 0.6065, 0.542], ["O", 0.4835, 0.398, 0.5865], ["Si", 0.8132, 0.3862, 0.9], ["O", 0.0323, 0.1416, 0.7893], ["O", 0.549, 0.7414, 0.7895], ["O", 0.6943, 0.7438, 0.6447], ["O", 0.4905, 0.0041, 0.9194], ["Si", 0.6098, 0.1837, 0.7307], ["Si", 0.2053, 0.5849, 0.8467], ["O", 0.8458, 0.0178, 0.9121], ["O", 0.2618, 0.6545, 0.6205], ["O", 0.2805, 0.641, 0.8813], ["O", 0.4061, 0.2871, 0.473], ["Si", 0.7133, 0.7112, 0.6911], ["O", 0.0929, 0.4973, 0.48], ["Si", 0.7705, 0.2476, 0.6682], ["Si", 0.2331, 0.7608, 0.7883], ["Si", 0.0839, 0.5986, 0.511], ["O", 0.6056, 0.3392, 0.5051], ["O", 0.3731, 0.0258, 0.5874], ["O", 0.5315, 0.5913, 0.8533], ["O", 0.9653, 0.5899, 0.534], ["O", 0.2729, 0.2111, 0.9053], ["O", 0.9731, 0.4944, 0.7917], ["O", 0.1546, 0.6788, 0.8158], ["O", 0.8685, 0.9845, 0.7852], ["Si", 0.7956, 0.1219, 0.8846], ["O", 0.5048, 0.0993, 0.7286], ["O", 0.6653, 0.9126, 0.7599], ["O", 0.8826, 0.9175, 0.9807], ["Si", 0.6613, 0.574, 0.8709], ["O", 0.962, 0.1294, 0.9603], ["Si", 0.564, 0.8237, 0.7508], ["O", 0.1671, 0.8238, 0.753], ["O", 0.741, 0.8502, 0.5775], ["O", 0.9596, 0.8082, 0.54], ["Si", 0.3082, 0.383, 0.6616], ["Si", 0.5857, 0.7079, 0.9399], ["O", 0.7679, 0.3651, 0.6937], ["O", 0.8912, 0.1901, 0.6776], ["O", 0.0711, 0.5535, 0.6431], ["O", 0.2808, 0.268, 0.6853], ["Si", 0.0223, 0.1963, 0.6639], ["O", 0.3255, 0.4416, 0.5375], ["Si", 0.7422, 0.3422, 0.5174], ["Si", 0.7934, 0.7875, 0.6151], ["O", 0.9812, 0.4707, 0.7093], ["Si", 0.3174, 0.6742, 0.9263], ["O", 0.1297, 0.1338, 0.4665], ["Si", 0.139, 0.2231, 0.7994], ["Si", 0.6343, 0.9198, 0.5617], ["Si", 0.5882, 0.6232, 0.8094], ["O", 0.3955, 0.6533, 0.5582], ["O", 0.0946, 0.5176, 0.8615], ["O", 0.7103, 0.1291, 0.758], ["O", 0.816, 0.7803, 0.7105], ["O", 0.8912, 0.0697, 0.5662], ["Si", 0.0178, 0.8346, 0.498], ["O", 0.4531, 0.7051, 0.9279], ["O", 0.2949, 0.061, 0.7202], ["O", 0.564, 0.3016, 0.7499], ["Si", 0.1697, 0.9166, 0.8503], ["O", 0.8308, 0.4391, 0.9444], ["O", 0.3225, 0.6682, 0.769], ["O", 0.2577, 0.5004, 0.6792], ["Si", 0.5206, 0.2328, 0.4913], ["O", 0.4486, 0.891, 0.7375], ["O", 0.8023, 0.249, 0.9031], ["O", 0.951, 0.2867, 0.5776], ["O", 0.4377, 0.1333, 0.8626], ["O", 0.8131, 0.3713, 0.4757], ["Si", 0.0107, 0.4384, 0.8348], ["O", 0.6918, 0.0156, 0.5347], ["O", 0.0639, 0.9396, 0.9382], ["O", 0.4903, 0.1411, 0.5269], ["Si", 0.534, 0.9496, 0.9603], ["Si", 0.9567, 0.0514, 0.8138], ["O", 0.3398, 0.6059, 0.4833], ["O", 0.244, 0.0066, 0.876], ["Si", 0.5132, 0.4645, 0.6276], ["O", 0.6144, 0.8393, 0.9516], ["O", 0.286, 0.503, 0.8193], ["O", 0.0988, 0.7239, 0.4862], ["O", 0.1427, 0.3315, 0.9565], ["Si", 0.9425, 0.0027, 0.9466], ["O", 0.2849, 0.0639, 0.5172], ["Si", 0.9962, 0.4511, 0.6611], ["O", 0.5412, 0.8395, 0.5387], ["O", 0.4319, 0.9837, 0.6642], ["Si", 0.1503, 0.0716, 0.5094], ["Si", 0.2224, 0.1775, 0.7155], ["O", 0.6073, 0.0478, 0.9835], ["Si", 0.6906, 0.4724, 0.6833], ["O", 0.5698, 0.6764, 0.4764]]}, "structure_after_r2scan": {"lattice_angstrom": [[11.81, 0.0, 0.0], [0.0, 11.81, 0.0], [0.0, 0.0, 33.525]], "sites_fractional": [["In", 0.9818, 0.027, 0.4387], ["In", 0.2617, 0.2373, 0.4384], ["In", 0.9601, 0.4653, 0.4429], ["In", 0.2833, 0.7591, 0.4422], ["In", 0.5331, 0.9945, 0.4339], ["In", 0.7506, 0.2348, 0.438], ["In", 0.4927, 0.5429, 0.445], ["In", 0.7633, 0.7632, 0.4546], ["P", 0.1236, 0.3687, 0.4001], ["P", 0.3825, 0.1114, 0.395], ["P", 0.1296, 0.8811, 0.4025], ["P", 0.374, 0.6311, 0.3902], ["P", 0.6181, 0.3883, 0.4022], ["P", 0.8728, 0.1345, 0.3877], ["P", 0.6478, 0.8626, 0.3902], ["P", 0.8666, 0.6241, 0.4032], ["In", 0.0094, 0.2574, 0.3498], ["In", 0.2474, 0.9948, 0.3526], ["In", 0.003, 0.7494, 0.3574], ["In", 0.2442, 0.4961, 0.3527], ["In", 0.5024, 0.2558, 0.3549], ["In", 0.7497, 0.9993, 0.3481], ["In", 0.5058, 0.7552, 0.3497], ["In", 0.7461, 0.5021, 0.3547], ["P", 0.125, 0.125, 0.3082], ["P", 0.375, 0.375, 0.3082], ["P", 0.125, 0.625, 0.3082], ["P", 0.375, 0.875, 0.3082], ["P", 0.625, 0.125, 0.3082], ["P", 0.875, 0.375, 0.3082], ["P", 0.625, 0.625, 0.3082], ["P", 0.875, 0.875, 0.3082], ["In", 0.0, 0.0, 0.2642], ["In", 0.25, 0.25, 0.2642], ["In", 0.0, 0.5, 0.2642], ["In", 0.25, 0.75, 0.2642], ["In", 0.5, 0.0, 0.2642], ["In", 0.75, 0.25, 0.2642], ["In", 0.5, 0.5, 0.2642], ["In", 0.75, 0.75, 0.2642], ["P", 0.125, 0.375, 0.2202], ["P", 0.375, 0.125, 0.2202], ["P", 0.125, 0.875, 0.2202], ["P", 0.375, 0.625, 0.2202], ["P", 0.625, 0.375, 0.2202], ["P", 0.875, 0.125, 0.2202], ["P", 0.625, 0.875, 0.2202], ["P", 0.875, 0.625, 0.2202], ["In", 0.0, 0.25, 0.1761], ["In", 0.25, 0.0, 0.1761], ["In", 0.0, 0.75, 0.1761], ["In", 0.25, 0.5, 0.1761], ["In", 0.5, 0.25, 0.1761], ["In", 0.75, 0.0, 0.1761], ["In", 0.5, 0.75, 0.1761], ["In", 0.75, 0.5, 0.1761], ["P", 0.125, 0.125, 0.1321], ["P", 0.375, 0.375, 0.1321], ["P", 0.125, 0.625, 0.1321], ["P", 0.375, 0.875, 0.1321], ["P", 0.625, 0.125, 0.1321], ["P", 0.875, 0.375, 0.1321], ["P", 0.625, 0.625, 0.1321], ["P", 0.875, 0.875, 0.1321], ["In", 0.0004, 0.002, 0.0881], ["In", 0.2573, 0.2452, 0.0882], ["In", 0.9982, 0.5016, 0.0871], ["In", 0.2489, 0.7474, 0.088], ["In", 0.5024, 0.9999, 0.0903], ["In", 0.7456, 0.2561, 0.0868], ["In", 0.5019, 0.4951, 0.0857], ["In", 0.7618, 0.7365, 0.0903], ["P", 0.1256, 0.3704, 0.0468], ["P", 0.3944, 0.13, 0.045], ["P", 0.1276, 0.8764, 0.0419], ["P", 0.358, 0.607, 0.0445], ["P", 0.6237, 0.3709, 0.0344], ["P", 0.8822, 0.1389, 0.0464], ["P", 0.6342, 0.8672, 0.0534], ["P", 0.8719, 0.6212, 0.0378], ["In", 0.041, 0.2311, 0.9967], ["In", 0.2753, 0.9939, 0.0047], ["In", 0.9769, 0.774, 0.9992], ["In", 0.2462, 0.456, 0.9923], ["In", 0.5096, 0.2321, 0.987], ["In", 0.7518, 0.0023, 0.0129], ["In", 0.4939, 0.7459, 0.0182], ["In", 0.7386, 0.5077, 0.989], ["O", 0.2806, 0.5744, 0.9527], ["O", 0.7556, 0.5927, 0.6887], ["Si", 0.4457, 0.9551, 0.6158], ["O", 0.1971, 0.2482, 0.754], ["Si", 0.3464, 0.3728, 0.5725], ["Si", 0.7959, 0.0993, 0.5236], ["O", 0.8884, 0.4518, 0.627], ["Si", 0.9884, 0.1633, 0.5737], ["O", 0.013, 0.8721, 0.6989], ["Si", 0.8407, 0.3648, 0.5932], ["O", 0.5726, 0.9747, 0.5992], ["O", 0.0563, 0.3333, 0.6539], ["Si", 0.5369, 0.8049, 0.4898], ["O", 0.2033, 0.1336, 0.975], ["O", 0.6568, 0.1001, 0.8745], ["Si", 0.5226, 0.4422, 0.7457], ["O", 0.3228, 0.2431, 0.5619], ["Si", 0.2968, 0.135, 0.8653], ["O", 0.7637, 0.2734, 0.6181], ["O", 0.1661, 0.5112, 0.75], ["O", 0.8733, 0.1186, 0.8433], ["O", 0.5372, 0.2237, 0.927], ["O", 0.0264, 0.1334, 0.6188], ["Si", 0.7653, 0.011, 0.7507], ["O", 0.4117, 0.8227, 0.6116], ["O", 0.4425, 0.3959, 0.6567], ["O", 0.7487, 0.2249, 0.5316], ["O", 0.6935, 0.4506, 0.8784], ["O", 0.8218, 0.9992, 0.7063], ["Si", 0.1094, 0.8179, 0.9237], ["O", 0.7853, 0.6936, 0.5109], ["O", 0.6033, 0.6377, 0.9796], ["Si", 0.5324, 0.123, 0.8949], ["O", 0.118, 0.8204, 0.8759], ["Si", 0.0306, 0.5372, 0.7464], ["O", 0.169, 0.7143, 0.6842], ["O", 0.2677, 0.3931, 0.6115], ["Si", 0.37, 0.1219, 0.5486], ["O", 0.7138, 0.6331, 0.8274], ["O", 0.4729, 0.604, 0.6246], ["O", 0.05, 0.9712, 0.8294], ["O", 0.5946, 0.1599, 0.4588], ["Si", 0.2896, 0.5357, 0.7695], ["O", 0.6573, 0.193, 0.6828], ["O", 0.0121, 0.6716, 0.7382], ["O", 0.0281, 0.7259, 0.9441], ["O", 0.2598, 0.8696, 0.8161], ["Si", 0.2439, 0.2449, 0.949], ["O", 0.8704, 0.8777, 0.6393], ["Si", 0.3872, 0.6913, 0.6026], ["O", 0.4223, 0.8541, 0.4669], ["Si", 0.0869, 0.77, 0.7173], ["O", 0.7701, 0.4252, 0.5565], ["O", 0.5719, 0.492, 0.7048], ["O", 0.5944, 0.7456, 0.7135], ["O", 0.9036, 0.415, 0.8616], ["O", 0.0825, 0.3349, 0.8191], ["O", 0.6691, 0.6594, 0.9065], ["O", 0.0953, 0.1468, 0.544], ["Si", 0.8776, 0.6943, 0.5455], ["O", 0.3863, 0.4575, 0.7488], ["O", 0.5783, 0.5242, 0.7784], ["Si", 0.1907, 0.6107, 0.6543], ["O", 0.8471, 0.6855, 0.5928], ["O", 0.916, 0.8744, 0.4655], ["O", 0.8461, 0.1043, 0.4783], ["O", 0.0954, 0.9483, 0.5034], ["Si", 0.3126, 0.5868, 0.527], ["O", 0.6436, 0.4696, 0.6334], ["O", 0.4263, 0.9012, 0.9857], ["O", 0.2413, 0.7933, 0.9381], ["O", 0.2354, 0.1794, 0.8253], ["O", 0.3483, 0.3121, 0.972], ["O", 0.1005, 0.1445, 0.6925], ["Si", 0.8822, 0.8885, 0.6875], ["Si", 0.4177, 0.0148, 0.7096], ["O", 0.6383, 0.886, 0.4728], ["O", 0.186, 0.6244, 0.5385], ["O", 0.4779, 0.4072, 0.5824], ["Si", 0.8087, 0.3901, 0.8963], ["O", 0.0295, 0.1459, 0.7872], ["O", 0.5455, 0.7525, 0.7883], ["O", 0.6869, 0.7577, 0.6433], ["O", 0.4872, 0.0068, 0.9176], ["Si", 0.6087, 0.1924, 0.7286], ["Si", 0.202, 0.5889, 0.8445], ["O", 0.8406, 0.0221, 0.9103], ["O", 0.2609, 0.6615, 0.6175], ["O", 0.2765, 0.6448, 0.8793], ["O", 0.4046, 0.294, 0.4706], ["Si", 0.7084, 0.72, 0.6891], ["O", 0.0889, 0.5017, 0.4805], ["Si", 0.7688, 0.2556, 0.6661], ["Si", 0.2314, 0.7651, 0.7861], ["Si", 0.0781, 0.6059, 0.5103], ["O", 0.6003, 0.3506, 0.5023], ["O", 0.3714, 0.0371, 0.5865], ["O", 0.5273, 0.5943, 0.8496], ["O", 0.9662, 0.5913, 0.5369], ["O", 0.2693, 0.2142, 0.9034], ["O", 0.9708, 0.4993, 0.7884], ["O", 0.1526, 0.6828, 0.8132], ["O", 0.8669, 0.9894, 0.782], ["Si", 0.7914, 0.1249, 0.8821], ["O", 0.5021, 0.1098, 0.7263], ["O", 0.6631, 0.9207, 0.7572], ["O", 0.8801, 0.9212, 0.9788], ["Si", 0.6565, 0.5779, 0.8679], ["O", 0.9587, 0.1332, 0.9582], ["Si", 0.5609, 0.8327, 0.7491], ["O", 0.1661, 0.8276, 0.7504], ["O", 0.7395, 0.857, 0.5752], ["O", 0.9556, 0.8109, 0.5417], ["Si", 0.3061, 0.3893, 0.6585], ["Si", 0.5806, 0.7087, 0.9383], ["O", 0.7649, 0.3747, 0.6906], ["O", 0.8892, 0.199, 0.6766], ["O", 0.0712, 0.5586, 0.6399], ["O", 0.2785, 0.2753, 0.6827], ["Si", 0.0181, 0.2023, 0.6606], ["O", 0.3165, 0.4516, 0.5348], ["Si", 0.7349, 0.353, 0.5169], ["Si", 0.7882, 0.7946, 0.6134], ["O", 0.9811, 0.4752, 0.7062], ["Si", 0.311, 0.6771, 0.9247], ["O", 0.1266, 0.133, 0.4648], ["Si", 0.1362, 0.2277, 0.7968], ["Si", 0.6323, 0.925, 0.5593], ["Si", 0.5859, 0.6328, 0.8068], ["O", 0.395, 0.6608, 0.5554], ["O", 0.0903, 0.5222, 0.8586], ["O", 0.7096, 0.1366, 0.7553], ["O", 0.8133, 0.7864, 0.7082], ["O", 0.8925, 0.0768, 0.5573], ["Si", 0.0094, 0.841, 0.4993], ["O", 0.4474, 0.7045, 0.9271], ["O", 0.2929, 0.068, 0.7167], ["O", 0.5654, 0.3112, 0.7478], ["Si", 0.1668, 0.9204, 0.8478], ["O", 0.8249, 0.4426, 0.9408], ["O", 0.3214, 0.6729, 0.7669], ["O", 0.2576, 0.5073, 0.6763], ["Si", 0.5183, 0.2401, 0.4894], ["O", 0.4463, 0.9004, 0.7356], ["O", 0.7982, 0.253, 0.8996], ["O", 0.9456, 0.2944, 0.573], ["O", 0.434, 0.1364, 0.8605], ["O", 0.8147, 0.3734, 0.4769], ["Si", 0.0071, 0.4432, 0.8317], ["O", 0.6877, 0.0206, 0.5316], ["O", 0.0595, 0.9438, 0.9357], ["O", 0.4878, 0.1506, 0.5257], ["Si", 0.5314, 0.9514, 0.9584], ["Si", 0.9541, 0.0547, 0.8113], ["O", 0.3413, 0.6125, 0.4805], ["O", 0.2397, 0.0116, 0.8734], ["Si", 0.51, 0.4715, 0.6238], ["O", 0.6104, 0.8404, 0.9491], ["O", 0.2829, 0.5073, 0.817], ["O", 0.078, 0.7273, 0.484], ["O", 0.1396, 0.334, 0.9549], ["Si", 0.9381, 0.0066, 0.9446], ["O", 0.2845, 0.0673, 0.5155], ["Si", 0.996, 0.4567, 0.658], ["O", 0.5403, 0.8426, 0.537], ["O", 0.4345, 0.9905, 0.6622], ["Si", 0.1495, 0.0747, 0.5083], ["Si", 0.2193, 0.1837, 0.7122], ["O", 0.605, 0.0489, 0.9815], ["Si", 0.6862, 0.4803, 0.6794], ["O", 0.5725, 0.6781, 0.4745]]}, "definitions": "The barrier for holes is the channel's valence edge less the insulator's, and that for electrons is the insulator's conduction edge less the channel's. By our own rule, the glass's valence edge passes over one filled level for every 20 anions, which in oxides usually puts it 0.2 to 0.7 eV under the highest, and with nitrogen can put it further. Its conduction edge passes over up to as many empty levels that are spread over fewer than ten atoms.", "run_times": ["r²SCAN and HSE06 on the channel's crystal in our DFT code (8 atoms): 28 s on 16 vCPUs (AMD EPYC).", "melt, quench and vibrations of the glass with PET-MAD, 6 runs (117 atoms): 2,438 to 2,602 s each on 4 vCPUs (AMD EPYC).", "r²SCAN relaxation of the glass in our DFT code, 6 runs (117 atoms): 114 to 294 s each on 16 vCPUs (AMD EPYC, Intel Xeon).", "levels of the glass in our DFT code, once with HSE06 and twice with dielectric-dependent PBE0, 6 runs (117 atoms): 205 to 374 s each on 16 vCPUs (AMD EPYC, Intel Xeon).", "melt and quench of the insulator on the channel with PET-MAD, 10 runs (259 atoms): 637 to 1,427 s each on 16 vCPUs (AMD EPYC, Intel Xeon).", "r²SCAN relaxation of the stack in our DFT code, 10 runs (259 atoms): 169 to 756 s each on 16 vCPUs (AMD EPYC, Intel Xeon)."]}